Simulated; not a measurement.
{"formula": "Cu2InAlS4", "space_group": "I-42m", "property": "point defect", "of": {"defect": "Al vacancy"}, "method": {"name": "HSE06 supercell at one k-point, with the atoms held where r²SCAN left them after a search in PBEsol, and corrected for its size", "program": "VASP 6.6.1, with our DFT code for the band gap and the permittivities, and pydefect 0.10.1 for the correction", "known_error": "This sort of defect wasn't checked systematically, but donors' levels deeper than 0.1 eV were 0.3 eV from measured ones on average, and anion vacancies' 0.5 eV."}, "notes": ["Charges from +1 to −3 were calculated, in a supercell of 48 atoms whose images lie 10.1 Å apart. There, at one mean-value k-point, away from Γ, VASP relaxed 24 defect structures with PBEsol, and then, with r²SCAN, the best at each charge that the defect held. A relaxation stops, often at its first step in the second functional, once it is predicted to gain under 4 meV more in the first or 8 meV in the second, and that gain is counted. One that runs out of steps may have up to 50 meV left. The size correction (after Kumagai and Oba) uses a static permittivity of 8.7 to 9.8 by axis.", "At a charge of −1 or above, the vacancy's holes can bond the anions around it in many ways. So further starting structures brought those anions together, or moved one towards the empty site. The most promising new structures, if any, were also relaxed in r²SCAN, and count where it finds them clearly lower. A still lower one isn't ruled out.", "Each charge's spin was chosen at a k-point that splits degenerate levels, and in PBEsol unless another came close there, so a higher one may be the true one.", "The remaining notes are on the crystal's structure and ground state.", "r²SCAN puts Cu's and Ag's filled d levels too high, so such a compound's gap is typically 0.6 to 1.1 eV too narrow, and can close."], "caution": "Some of these results are doubtful; see the notes after them.", "structure": {"cell": {"a": 5.416, "c": 10.739}, "sites": [["Cu", "4d", 0, 0.5, 0.25], ["In", "2a", 0, 0, 0], ["Al", "2b", 0, 0, 0.5], ["S", "8i", 0.2325, 0.2325, 0.3689]], "relaxed_in": "r²SCAN", "starting_structure": "a calculated one from the Alexandria database"}, "values": {"host_band_gap_eV": 1.76, "stable_charges": [0, -1, -2, -3], "transition_levels": [{"charges": "0/-1", "above_valence_band_eV": null, "below_conduction_band_eV": null}, {"charges": "-1/-2", "above_valence_band_eV": 0.9, "below_conduction_band_eV": 0.86}, {"charges": "-2/-3", "above_valence_band_eV": 1.35, "below_conduction_band_eV": 0.41}]}, "ground_state": {"method": "r²SCAN", "program": "our DFT code", "energy_above_hull_meV_per_atom": 4, "magnetic_order": "none"}, "notes_on_the_results": {"notes": ["VASP then ran HSE06 on five of the defect's structures and on the perfect cell, with the atoms held. Those are the states that were stable in r²SCAN or might become so, and the hybrid hasn't tested any other charge. The valence-band top is the perfect cell's highest level, moved by r²SCAN's step from its k-point to the true top, and the gap of 1.8 eV is HSE06's by our DFT code.", "A carrier that is widely spread in r²SCAN isn't shown to be localised in the hybrid. In so small a cell its exchange with itself and the size correction then make its level too deep, so that isn't settled. In our tests such acceptors came out 0.15 to 0.35 eV deeper than measured.", "As the Fermi level rises through the gap, the defect's charge goes from 0 to −1, then −2, then −3. (0/−1) isn't settled, and came out 0.42 eV above the valence-band top and 1.34 eV below the conduction-band bottom. (−1/−2) lies 0.90 eV above the valence-band top and 0.86 eV below the conduction-band bottom. (−2/−3) lies 1.35 eV above the valence-band top and 0.41 eV below the conduction-band bottom. No positive state was found to be stable in the gap.", "Counting from the valence-band top, the study from r²SCAN's energies, in the same gap, has (0/−1) not settled; (−1/−2) at 1.28 eV. Not all of that study's levels are settled.", "At a charge of −3, its 4 nearest S (at first 2.27 Å away) move by under 0.05 Å on average. At a charge of −2, with one unpaired electron, its 4 nearest S (at first 2.27 Å away) move by under 0.05 Å on average. At a charge of −1, with two unpaired electrons, its 4 nearest S (at first 2.27 Å away) move by under 0.05 Å on average. At a charge of 0, with one unpaired electron and 81% of the atoms' spin on four Cu and three S, its 4 nearest S (at first 2.27 Å away) move by up to 0.1 Å outwards and 0.5 Å inwards, and two S have formed a bond of 2.15 Å."]}, "run_times": {"this_property": ["Our DFT code, r²SCAN single point (8 atoms, 75 k-points): 8 s on 4 vCPUs (AMD EPYC).", "Our DFT code, HSE06 single point with band energies (8 atoms, 5×5×5 k-mesh, bands at 1 k-point): 44 s on 16 vCPUs (AMD EPYC).", "Our DFT code, r²SCAN single point with band energies (8 atoms, 147 k-points, bands at 4 k-points): 9 s on 4 vCPUs (AMD EPYC).", "Our DFT code, r²SCAN DFPT Γ-point phonons, permittivity and Born charges with their ground state (8 atoms, 147 k-points, 9×9×9 k-mesh for the density and further k-points of its own for the field's response): 49 s on 16 vCPUs (AMD EPYC).", "pydefect, finite-size charge corrections, 31 runs: 2 to 4 s each on 4 vCPUs (AMD EPYC), summing to 72 s.", "Its runs, timed or not, include those on the perfect crystal, and the semilocal search for the defect's structures."]}}